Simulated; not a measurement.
{"material": "amorphous Zr₀.₈Hf₀.₂O₂ on monolayer MoTe₂", "family": "amorphous insulators on monolayer channels", "design": {"channel": "MoTe2", "host": "Zr", "guest": "Hf", "share": 0.2, "nitrogen": 0}, "what": "one periodic stack of amorphous Zr₀.₈Hf₀.₂O₂ and monolayer MoTe₂, with two interfaces", "formula": "Hf9Mo12Zr36H8O94Te24", "method": "A stack is periodic, with one perfect trigonal prismatic sheet of 12 formula units between the two faces of a film of the insulator. The film was melted and quenched alone by the learned potential PET-MAD, with every mass set to 25 u, and four hydrogens on each face, which extra anions balance (two H₂O in an oxide). Restraints kept it within 21 Å, the anions apart, and each hydrogen on an anion near its face. That potential, with D3's dispersion, laid the sheet on the film and set the stack's height. Then r²SCAN+rVV10 relaxed its atoms for up to about eight steps at Γ, and r²SCAN at one other k-point lined up the sheet and the film's middle by the potentials at their atoms. The insulator's edges are medians over 6 cells of the glass alone, which PET-MAD quenched and r²SCAN relaxed. They are from PBE0 with 1/ε∞ of exact exchange, in one snapshot of PET-MAD's zero-point and 300 K vibrations. The sheet is cut from the 2H crystal, as r²SCAN+rVV10 relaxes that. Its edges are the free sheet's in HSE06, each moved as spin–orbit coupling moves r²SCAN's. The code is our DFT code, but for the crystal, the spin–orbit shifts and the glass's ε∞, which are VASP's.", "check_against_measurements": {"summary": "This method failed its check, against 20 barriers for holes by photoemission on MoS₂ and WS₂ of one or more layers. A change of insulator was 1.31 eV off (root mean square), where 0.5 was allowed and predicting no change gives 1.28. The values were 1.0 eV off, and the worst, one each of TiO₂ and ZnO, 2.5 eV. Three changes of channel on silica were 0.95 eV off, against 0.57. Six conduction edges by internal photoemission were from 0.4 eV too low to 1.4 eV too high. These figures are from before hydrogen was tethered to the anions in the melt. The channel's gap, which the barrier for electrons subtracts, is unchecked, as are the density, the permittivity and the bonds.", "properties": {}}, "caveats": ["The barriers rest on the dipoles of the film's faces, which the potential and the assumed amount of hydrogen set, and the standard errors leave that out. The potential feels no long-range field, and nothing keeps a film unpolarised. So a stack's barriers are for the film's middle, between faces whose own can differ by 2 eV. An insulator that is grown on a sheet may meet it quite differently, and its screening of the sheet's gap isn't included.", "A stack has a gap if r²SCAN gives it over 0.3 eV at its one k-point. The others are averaged in, and the mean is unsound if they are the majority.", "By our own rule, a cell is partly crystallised if its cations' strongest Bragg peak is over half a perfect crystal's. Glassy ones have 0.15 to 0.4 of it, and some lie between.", "The hybrid's gaps of these glasses can miss those of real films by about 2 eV either way. Silica's is 9.9 eV against a measured 8.9 (Afanas'ev and Stesmans, 2000).", "The quick quench leaves defects in some films, such as molecules of water, or silicon with under four anions."], "this_stack": {"electron_barrier_ev": 1.674, "hole_barrier_ev": 2.479, "r2scan_gap_at_one_k_point_ev": 1.508}, "mean_of_all_stacks": {"electron_barrier_ev": 1.319, "hole_barrier_ev": 2.832, "percent_with_a_gap": 100.0}, "partly_crystallised": false, "strongest_bragg_peak_of_the_cations": 0.291, "closest_pair_across_without_hydrogen": {"atoms": "Te–O", "angstrom": 2.98}, "hydrogens_on_no_anion": 0, "quench_ps": 13.8, "structure_from_learned_potential": {"lattice_angstrom": [[12.271, 0.0, 0.0], [-6.135, 10.627, 0.0], [0.0, 0.0, 22.601]], "sites_fractional": [["Mo", 0.1228, 0.6208, 0.0696], ["Te", 0.7887, 0.2875, 0.9875], ["Te", 0.788, 0.2849, 0.1482], ["Mo", 0.2877, 0.952, 0.0679], ["Te", 0.9567, 0.6197, 0.9901], ["Te", 0.9543, 0.621, 0.1479], ["Mo", 0.1221, 0.1185, 0.0664], ["Te", 0.788, 0.7863, 0.9891], ["Te", 0.788, 0.7874, 0.147], ["Mo", 0.2904, 0.4538, 0.068], ["Te", 0.9543, 0.1211, 0.9879], ["Te", 0.9547, 0.1178, 0.1441], ["Mo", 0.4545, 0.7848, 0.0681], ["Te", 0.1241, 0.456, 0.9897], ["Te", 0.1217, 0.451, 0.147], ["Mo", 0.4505, 0.2819, 0.0679], ["Te", 0.1219, 0.9508, 0.9876], ["Te", 0.1219, 0.9534, 0.1481], ["Mo", 0.6199, 0.6196, 0.0685], ["Te", 0.2881, 0.2867, 0.9875], ["Te", 0.2856, 0.2845, 0.1469], ["Mo", 0.7868, 0.9526, 0.0665], ["Te", 0.4554, 0.6195, 0.9874], ["Te", 0.4545, 0.6194, 0.1492], ["Mo", 0.6216, 0.1204, 0.0671], ["Te", 0.2877, 0.7848, 0.9892], ["Te", 0.2898, 0.7876, 0.1486], ["Mo", 0.7888, 0.4516, 0.0686], ["Te", 0.4534, 0.1182, 0.9873], ["Te", 0.4539, 0.1176, 0.1469], ["Mo", 0.9556, 0.7878, 0.0683], ["Te", 0.6185, 0.4495, 0.9912], ["Te", 0.6187, 0.4492, 0.1461], ["Mo", 0.9542, 0.2873, 0.0673], ["Te", 0.6194, 0.9521, 0.9877], ["Te", 0.6216, 0.9529, 0.1462], ["Zr", 0.3516, 0.652, 0.6438], ["Zr", 0.9972, 0.1812, 0.8124], ["O", 0.8858, 0.3633, 0.5188], ["O", 0.9796, 0.5258, 0.7294], ["O", 0.9775, 0.0062, 0.5275], ["O", 0.9969, 0.0325, 0.421], ["Zr", 0.8625, 0.2131, 0.573], ["O", 0.7832, 0.7869, 0.435], ["O", 0.1407, 0.763, 0.3005], ["O", 0.4985, 0.3425, 0.8427], ["Zr", 0.5551, 0.4958, 0.5648], ["O", 0.5137, 0.7812, 0.6045], ["O", 0.46, 0.2693, 0.3877], ["O", 0.7087, 0.4803, 0.5193], ["O", 0.6765, 0.5102, 0.6374], ["O", 0.8848, 0.868, 0.6253], ["O", 0.0248, 0.4633, 0.3875], ["Zr", 0.5158, 0.0201, 0.4661], ["Hf", 0.8985, 0.3632, 0.7841], ["O", 0.1092, 0.8103, 0.7782], ["O", 0.4839, 0.3601, 0.4931], ["O", 0.6978, 0.8877, 0.5312], ["Zr", 0.8901, 0.2985, 0.4343], ["Zr", 0.4106, 0.1714, 0.8009], ["Zr", 0.5417, 0.0799, 0.6086], ["O", 0.0949, 0.3778, 0.4754], ["O", 0.5648, 0.8713, 0.4415], ["Zr", 0.0323, 0.3488, 0.3091], ["O", 0.2207, 0.0905, 0.464], ["Zr", 0.0502, 0.8504, 0.3277], ["O", 0.0301, 0.0442, 0.8591], ["O", 0.8743, 0.8627, 0.3168], ["O", 0.4148, 0.3279, 0.6025], ["O", 0.9633, 0.1794, 0.2721], ["O", 0.7794, 0.9981, 0.377], ["O", 0.3423, 0.2528, 0.2872], ["Zr", 0.0971, 0.2121, 0.4676], ["O", 0.3399, 0.5456, 0.417], ["O", 0.3932, 0.5834, 0.7172], ["Zr", 0.0546, 0.9055, 0.4873], ["O", 0.4317, 0.4733, 0.3344], ["O", 0.2525, 0.298, 0.6841], ["O", 0.2355, 0.2794, 0.4006], ["O", 0.9265, 0.7075, 0.6882], ["Hf", 0.9243, 0.6553, 0.7674], ["O", 0.9125, 0.0114, 0.7668], ["O", 0.7193, 0.2883, 0.7521], ["O", 0.3507, 0.7986, 0.8329], ["O", 0.1959, 0.1389, 0.5925], ["O", 0.1836, 0.468, 0.6527], ["O", 0.5848, 0.7283, 0.3418], ["O", 0.5213, 0.5848, 0.49], ["O", 0.1092, 0.0355, 0.6979], ["O", 0.8811, 0.656, 0.3344], ["Zr", 0.6417, 0.1895, 0.329], ["Hf", 0.2456, 0.3527, 0.5997], ["O", 0.4378, 0.9279, 0.5475], ["O", 0.3828, 0.0995, 0.6033], ["Zr", 0.8144, 0.9546, 0.4621], ["O", 0.8166, 0.1682, 0.8009], ["Zr", 0.887, 0.4979, 0.3445], ["O", 0.6947, 0.3832, 0.3462], ["O", 0.2609, 0.98, 0.3482], ["O", 0.2442, 0.6588, 0.374], ["O", 0.6812, 0.2074, 0.4255], ["O", 0.487, 0.0602, 0.8076], ["O", 0.9241, 0.5599, 0.6008], ["Zr", 0.7323, 0.6952, 0.359], ["O", 0.8385, 0.2956, 0.3325], ["Hf", 0.534, 0.3822, 0.3121], ["Zr", 0.0083, 0.0539, 0.6179], ["Zr", 0.303, 0.8399, 0.3537], ["O", 0.6724, 0.1094, 0.5476], ["Zr", 0.0341, 0.5124, 0.6473], ["O", 0.7238, 0.526, 0.7608], ["O", 0.3505, 0.7705, 0.7202], ["Zr", 0.5959, 0.8984, 0.3495], ["Zr", 0.4161, 0.4345, 0.4266], ["O", 0.887, 0.1529, 0.4844], ["O", 0.9113, 0.3355, 0.6387], ["Zr", 0.9046, 0.5506, 0.512], ["Zr", 0.5143, 0.7358, 0.5132], ["O", 0.5083, 0.0098, 0.3678], ["O", 0.003, 0.2354, 0.383], ["O", 0.4891, 0.1611, 0.4923], ["Zr", 0.2691, 0.141, 0.3678], ["O", 0.3305, 0.879, 0.4461], ["O", 0.9157, 0.5154, 0.833], ["O", 0.097, 0.6384, 0.4912], ["O", 0.5946, 0.029, 0.6834], ["Zr", 0.8383, 0.6825, 0.6117], ["O", 0.3334, 0.0363, 0.7233], ["Zr", 0.3031, 0.1538, 0.6684], ["Hf", 0.3498, 0.1879, 0.5302], ["O", 0.3269, 0.6744, 0.5089], ["O", 0.6551, 0.5631, 0.2776], ["Hf", 0.2538, 0.7942, 0.5334], ["Zr", 0.6321, 0.3576, 0.4462], ["O", 0.889, 0.7947, 0.7987], ["Hf", 0.0639, 0.9619, 0.7809], ["O", 0.2786, 0.5335, 0.8156], ["Zr", 0.3005, 0.8747, 0.7704], ["O", 0.9933, 0.4944, 0.2713], ["O", 0.6349, 0.2611, 0.6298], ["O", 0.1779, 0.2622, 0.7986], ["O", 0.6148, 0.5058, 0.3989], ["O", 0.4236, 0.794, 0.306], ["O", 0.9881, 0.332, 0.8614], ["Zr", 0.6433, 0.3689, 0.6928], ["O", 0.8363, 0.4604, 0.432], ["Zr", 0.7429, 0.8414, 0.7791], ["O", 0.4641, 0.2793, 0.7237], ["O", 0.1733, 0.897, 0.5425], ["Zr", 0.6177, 0.522, 0.827], ["O", 0.268, 0.3156, 0.5122], ["O", 0.0512, 0.2357, 0.5808], ["O", 0.3943, 0.5329, 0.5917], ["Zr", 0.7091, 0.8604, 0.6205], ["Hf", 0.9511, 0.0562, 0.3348], ["Hf", 0.1849, 0.5553, 0.4484], ["O", 0.5841, 0.6669, 0.8168], ["O", 0.6749, 0.0537, 0.2848], ["O", 0.6211, 0.9063, 0.7938], ["O", 0.1067, 0.0473, 0.3155], ["Zr", 0.6409, 0.0744, 0.7663], ["O", 0.838, 0.0536, 0.625], ["O", 0.0522, 0.8254, 0.4118], ["Zr", 0.4175, 0.6966, 0.7918], ["O", 0.6818, 0.7863, 0.703], ["O", 0.5471, 0.2331, 0.2745], ["O", 0.6743, 0.6867, 0.5844], ["O", 0.0316, 0.3301, 0.7485], ["Zr", 0.3661, 0.6011, 0.3307], ["O", 0.207, 0.6837, 0.6124], ["O", 0.7633, 0.5947, 0.8819], ["O", 0.9212, 0.7269, 0.528], ["Zr", 0.2244, 0.4107, 0.7439], ["O", 0.2138, 0.4664, 0.2907], ["O", 0.2366, 0.0528, 0.8232], ["H", 0.7265, 0.5803, 0.2535], ["H", 0.0658, 0.5792, 0.2676], ["H", 0.7618, 0.0906, 0.2717], ["H", 0.2985, 0.2997, 0.2842], ["H", 0.812, 0.6843, 0.888], ["H", 0.0695, 0.4049, 0.8698], ["H", 0.1061, 0.0783, 0.8825], ["H", 0.8811, 0.5137, 0.8716]]}, "structure_after_r2scan": {"lattice_angstrom": [[12.271, 0.0, 0.0], [-6.135, 10.627, 0.0], [0.0, 0.0, 22.601]], "sites_fractional": [["Mo", 0.06, 0.5749, 0.0785], ["Te", 0.7247, 0.2376, 0.9946], ["Te", 0.7252, 0.2355, 0.156], ["Mo", 0.2291, 0.9019, 0.0759], ["Te", 0.8945, 0.569, 0.9979], ["Te", 0.8896, 0.5717, 0.1568], ["Mo", 0.0559, 0.073, 0.0746], ["Te", 0.7239, 0.7378, 0.9946], ["Te", 0.7238, 0.7413, 0.1543], ["Mo", 0.231, 0.4029, 0.0764], ["Te", 0.8908, 0.0716, 0.993], ["Te", 0.8861, 0.0648, 0.1537], ["Mo", 0.3857, 0.7309, 0.0746], ["Te", 0.0608, 0.406, 0.0004], ["Te", 0.0582, 0.3998, 0.1536], ["Mo", 0.383, 0.2283, 0.0762], ["Te", 0.0586, 0.9025, 0.9977], ["Te", 0.0577, 0.9031, 0.1536], ["Mo", 0.5576, 0.5748, 0.0751], ["Te", 0.224, 0.2362, 0.9949], ["Te", 0.2205, 0.2329, 0.1564], ["Mo", 0.7255, 0.9042, 0.0725], ["Te", 0.3909, 0.5687, 0.9942], ["Te", 0.3935, 0.5716, 0.1565], ["Mo", 0.5565, 0.0748, 0.0752], ["Te", 0.2217, 0.734, 0.9951], ["Te", 0.2282, 0.7375, 0.1575], ["Mo", 0.7286, 0.4021, 0.0766], ["Te", 0.3894, 0.0687, 0.9946], ["Te", 0.3901, 0.0681, 0.1575], ["Mo", 0.8866, 0.7335, 0.0753], ["Te", 0.5565, 0.4007, 0.9995], ["Te", 0.5543, 0.4014, 0.1524], ["Mo", 0.8867, 0.2315, 0.075], ["Te", 0.5534, 0.9034, 0.9958], ["Te", 0.5563, 0.9026, 0.1517], ["Zr", 0.3676, 0.6651, 0.6426], ["Zr", 0.0095, 0.1913, 0.8093], ["O", 0.9067, 0.3787, 0.5165], ["O", 0.9911, 0.536, 0.7276], ["O", 0.9931, 0.0187, 0.5261], ["O", 0.0127, 0.0467, 0.42], ["Zr", 0.8806, 0.2272, 0.571], ["O", 0.8033, 0.8028, 0.434], ["O", 0.1606, 0.7775, 0.2991], ["O", 0.5035, 0.3489, 0.84], ["Zr", 0.57, 0.5077, 0.5627], ["O", 0.5296, 0.7951, 0.6037], ["O", 0.4782, 0.2885, 0.3854], ["O", 0.7271, 0.4952, 0.5173], ["O", 0.6901, 0.5218, 0.6349], ["O", 0.8991, 0.8806, 0.6233], ["O", 0.0427, 0.477, 0.3858], ["Zr", 0.5368, 0.0352, 0.4642], ["Hf", 0.9098, 0.3735, 0.7826], ["O", 0.1195, 0.8197, 0.7746], ["O", 0.5012, 0.373, 0.4912], ["O", 0.7163, 0.9021, 0.5314], ["Zr", 0.9091, 0.3131, 0.4317], ["Zr", 0.4223, 0.1795, 0.7985], ["Zr", 0.5582, 0.0928, 0.6065], ["O", 0.1144, 0.3929, 0.4732], ["O", 0.5906, 0.888, 0.4407], ["Zr", 0.0507, 0.3641, 0.3051], ["O", 0.238, 0.1042, 0.4612], ["Zr", 0.0685, 0.8649, 0.3251], ["O", 0.0453, 0.0582, 0.8574], ["O", 0.8933, 0.8776, 0.3156], ["O", 0.4304, 0.3402, 0.6003], ["O", 0.9845, 0.1932, 0.2697], ["O", 0.7987, 0.0142, 0.3751], ["O", 0.359, 0.2671, 0.2848], ["Zr", 0.1144, 0.2267, 0.4651], ["O", 0.3549, 0.5549, 0.4134], ["O", 0.4083, 0.5949, 0.7154], ["Zr", 0.0697, 0.9192, 0.4848], ["O", 0.4534, 0.4879, 0.3323], ["O", 0.2671, 0.3101, 0.6813], ["O", 0.2537, 0.2927, 0.3986], ["O", 0.9339, 0.7162, 0.6864], ["Hf", 0.936, 0.6648, 0.7653], ["O", 0.9251, 0.019, 0.7656], ["O", 0.7313, 0.2995, 0.7503], ["O", 0.3614, 0.8078, 0.8309], ["O", 0.2116, 0.1497, 0.5903], ["O", 0.1991, 0.4814, 0.6511], ["O", 0.605, 0.7417, 0.3402], ["O", 0.5365, 0.597, 0.4875], ["O", 0.1235, 0.0474, 0.6966], ["O", 0.9008, 0.671, 0.3339], ["Zr", 0.6605, 0.2009, 0.3263], ["Hf", 0.2617, 0.3662, 0.5974], ["O", 0.456, 0.9427, 0.545], ["O", 0.4001, 0.1131, 0.6008], ["Zr", 0.8287, 0.9687, 0.4606], ["O", 0.83, 0.177, 0.7948], ["Zr", 0.9028, 0.5104, 0.3419], ["O", 0.7101, 0.3941, 0.3433], ["O", 0.2815, 0.995, 0.3466], ["O", 0.2632, 0.6727, 0.3706], ["O", 0.7005, 0.2207, 0.4231], ["O", 0.4993, 0.0689, 0.8049], ["O", 0.9397, 0.5733, 0.5984], ["Zr", 0.7515, 0.7077, 0.3582], ["O", 0.8575, 0.3112, 0.329], ["Hf", 0.5511, 0.3942, 0.3073], ["Zr", 0.0243, 0.0663, 0.6161], ["Zr", 0.3231, 0.8548, 0.3514], ["O", 0.6903, 0.1242, 0.5457], ["Zr", 0.0499, 0.5271, 0.6454], ["O", 0.7345, 0.5358, 0.7599], ["O", 0.3626, 0.7816, 0.718], ["Zr", 0.6162, 0.9114, 0.3475], ["Zr", 0.4351, 0.4474, 0.424], ["O", 0.9047, 0.1673, 0.4824], ["O", 0.9294, 0.35, 0.6365], ["Zr", 0.9231, 0.565, 0.5094], ["Zr", 0.5336, 0.7489, 0.5129], ["O", 0.5287, 0.0225, 0.3664], ["O", 0.021, 0.2501, 0.3802], ["O", 0.5064, 0.1746, 0.489], ["Zr", 0.2884, 0.1551, 0.3661], ["O", 0.3509, 0.892, 0.4437], ["O", 0.9221, 0.524, 0.8321], ["O", 0.1153, 0.6526, 0.4881], ["O", 0.6114, 0.0383, 0.68], ["Zr", 0.8514, 0.695, 0.6086], ["O", 0.3483, 0.047, 0.7201], ["Zr", 0.3176, 0.1649, 0.6659], ["Hf", 0.3656, 0.1997, 0.5278], ["O", 0.3475, 0.6903, 0.5044], ["O", 0.6775, 0.5758, 0.2763], ["Hf", 0.2724, 0.8086, 0.5298], ["Zr", 0.6497, 0.372, 0.4437], ["O", 0.8992, 0.8011, 0.7998], ["Hf", 0.0746, 0.9707, 0.7794], ["O", 0.2903, 0.5432, 0.8127], ["Zr", 0.3114, 0.8846, 0.7687], ["O", 0.021, 0.5201, 0.273], ["O", 0.6524, 0.2736, 0.6285], ["O", 0.1911, 0.2723, 0.7954], ["O", 0.6373, 0.5228, 0.3985], ["O", 0.4436, 0.8073, 0.3046], ["O", 0.9908, 0.3339, 0.8602], ["Zr", 0.6574, 0.3816, 0.691], ["O", 0.8537, 0.4732, 0.4298], ["Zr", 0.754, 0.8492, 0.7795], ["O", 0.478, 0.2902, 0.7213], ["O", 0.1928, 0.9124, 0.5383], ["Zr", 0.6216, 0.527, 0.8243], ["O", 0.2846, 0.327, 0.5106], ["O", 0.0679, 0.2487, 0.5783], ["O", 0.4101, 0.5462, 0.5894], ["Zr", 0.7248, 0.876, 0.6205], ["Hf", 0.9698, 0.0707, 0.3332], ["Hf", 0.2034, 0.5695, 0.4447], ["O", 0.593, 0.6764, 0.8151], ["O", 0.6937, 0.064, 0.2823], ["O", 0.6321, 0.9154, 0.7915], ["O", 0.1259, 0.062, 0.3153], ["Zr", 0.6535, 0.0833, 0.7635], ["O", 0.8555, 0.0685, 0.6243], ["O", 0.0715, 0.8414, 0.4096], ["Zr", 0.4301, 0.7074, 0.7903], ["O", 0.6988, 0.7983, 0.7023], ["O", 0.5582, 0.2379, 0.274], ["O", 0.6867, 0.6995, 0.5826], ["O", 0.045, 0.3427, 0.747], ["Zr", 0.385, 0.6137, 0.3278], ["O", 0.2247, 0.696, 0.6086], ["O", 0.7516, 0.5838, 0.8861], ["O", 0.9398, 0.7413, 0.526], ["Zr", 0.2374, 0.4217, 0.7417], ["O", 0.2326, 0.4766, 0.2895], ["O", 0.2483, 0.0583, 0.8199], ["H", 0.7494, 0.5917, 0.2526], ["H", 0.0914, 0.608, 0.2736], ["H", 0.7811, 0.1025, 0.2696], ["H", 0.3144, 0.3136, 0.2819], ["H", 0.8117, 0.672, 0.8921], ["H", 0.0657, 0.4057, 0.876], ["H", 0.1218, 0.094, 0.8806], ["H", 0.8774, 0.5183, 0.8684]]}, "definitions": "The barrier for holes is the channel's valence edge less the insulator's, and that for electrons is the insulator's conduction edge less the channel's. By our own rule, the glass's valence edge passes over one filled level for every 20 anions, which in oxides usually puts it 0.2 to 0.7 eV under the highest, and with nitrogen can put it further. Its conduction edge passes over up to as many empty levels that are spread over fewer than ten atoms.", "run_times": ["r²SCAN and HSE06 on the channel in our DFT code, 2 runs (3 to 12 atoms): 17 to 235 s each on 16 vCPUs (AMD EPYC, Intel Xeon).", "melt, quench and vibrations of the glass with PET-MAD, 6 runs (105 atoms): 776 to 2,480 s each on 4 vCPUs (AMD EPYC, Intel Xeon).", "r²SCAN relaxation of the glass in our DFT code, 6 runs (105 atoms): 126 to 591 s each on 16 vCPUs (AMD EPYC, Intel Xeon).", "levels of the glass in our DFT code, once with HSE06 and twice with dielectric-dependent PBE0, 6 runs (105 atoms): 230 to 538 s each on 16 vCPUs (AMD EPYC, Intel Xeon).", "melt and quench of the film with PET-MAD, 16 runs (147 atoms): 1,835 to 2,828 s each on 4 vCPUs (AMD EPYC).", "relaxation of the sheet on the film with PET-MAD and D3, 16 runs (183 atoms): 427 to 853 s each on 4 vCPUs (AMD EPYC).", "r²SCAN+rVV10 relaxation of the stack in our DFT code, 16 runs (183 atoms): 110 to 487 s each on 16 vCPUs (AMD EPYC, Intel Xeon)."]}